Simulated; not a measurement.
{"formula": "Cs3Ag2Br7", "space_group": "I4/mmm", "property": "optical response and colour of a metal", "method": {"name": "r²SCAN+rVV10", "program": "dft", "known_error": "In our tests on 21 metals, its reflectance near 633 nm missed the measured one by 4 percentage points in the median, but by 19 to 28 in copper, TiN and AuAl₂, and in an earlier test by 38 in VN."}, "notes": ["The spectrum is that of independent particles, without local fields or spin–orbit coupling. The free electrons' damping isn't calculated, but taken as 0.1 eV. The transitions between bands are smeared by 0.1 eV, and their lifetimes, which would smooth peaks and dips, are left out.", "A reflectance is a flat surface's at normal incidence, and the colour is that of its mirror reflection in daylight. They and ε are means over polarisations. The film is free-standing and has that mean ε, and the sunlight is AM1.5G. The sphere is far smaller than the wavelength, and a value for a range is a mean over photon energy. The dip is the lowest clear local minimum from 390 to 750 nm, and its place is only rough.", "The lowest plasmon is taken as the first energy at which ε₁ rises through zero with an ε₂ under 2, or under 5 if that zero is sharp. The strongest peak of energy loss can lie far higher."], "caution": "The crystal's structure or ground state is in some doubt; see the notes after the results.", "values": {"unscreened_plasma_energy_of_free_electrons_eV": 2.29, "least_unscreened_plasma_energy_over_polarisations_eV": 0.23, "polarisation_of_plasmon_and_onset": "across c", "lowest_plasmon_eV": 1.68, "interband_onset_eV": null, "width_of_clear_window_above_plasmon_eV": 0.0, "reflectance_percent": {"450 nm": 2, "550 nm": 5, "633 nm": 11, "650 nm": 13}, "permittivity_at_633_nm": {"ε1": 0.4, "ε2": 1.2}, "dip_in_reflectance": {"wavelength_nm": 500, "reflectance_percent": 1}, "interband_ε2": {"0.5 eV": 7.0, "0.75 eV": 8.1, "1 eV": 5.4, "1.25 eV": 5.1, "1.5 eV": 2.1, "2 eV": 1.2, "3 eV": 0.05, "5 eV": 0.67}, "colour_CIELAB": {"L*": 29, "a*": 18, "b*": 22, "C*": 28}, "sunlight_absorbed_by_an_opaque_piece_percent": 70, "daylight_through_a_10_nm_film_percent": 91, "width_of_hyperbolic_range_eV": 0.36, "absorption_of_a_small_sphere_in_water_um2_per_um3": {"400 to 700 nm": 7.7, "700 to 1350 nm": 31}, "mean_interband_ε2_from_800_to_2500_nm": 5.8}, "structure": {"cell": {"a": 5.393, "c": 27.989}, "sites": [["Cs", "2a", 0, 0, 0], ["Cs", "4e", 0, 0, 0.1803], ["Ag", "4e", 0, 0, 0.4045], ["Br", "2b", 0, 0, 0.5], ["Br", "4e", 0, 0, 0.3082], ["Br", "8g", 0, 0.5, 0.0918]], "relaxed_in": "r²SCAN+rVV10", "starting_structure": "a calculated one from the Alexandria database"}, "ground_state": {"method": "r²SCAN+rVV10", "program": "dft", "energy_above_hull_meV_per_atom": 6, "magnetic_order": "none"}, "notes_on_the_results": {"notes": ["The free electrons' plasma energy is 2.29 eV (2.8 across c and 0.2 along c). The plasmon is given for light polarised across c, where the crystal conducts best. With the transitions between bands, the lowest plasmon lies at 1.68 eV, where that polarisation's ε₁ rises through zero and ε₂, with the free electrons' part, is 1.8. By axis, the lowest plasmons are: 1.68 eV across c and 1.87 eV (a zero at 1.06 eV is too damped) along c.", "Up to 8 eV, the mean ε₂ of the transitions between bands has a local peak of 8.2 at 0.8 eV. For light polarised across c, the ε₂ of the transitions between bands is already over 1 at 0.3 eV, the lowest energy that is looked at, so no onset is given. But it falls under 1 higher up. Counting only energies below 5 eV, it stays there longest from 2.03 eV, and that stretch ends at 5.08 eV. It is over 1 at the plasmon, so no clear window, in which it would stay under 1, opens there.", "Between 0.5 and 5 eV, a small sphere of it in water absorbs with its most prominent peak at 1.05 eV, where its cross-section for each volume is 51 μm² per μm³ and ε is −3.6 + 1.5i for the polarisation that absorbs most. The sphere's plasmon needs ε₁ near −3.5 and a small ε₂.", "From 0.3 eV, the lowest energy that is looked at, to 0.66 eV the crystal is hyperbolic: ε₁ is negative for one polarisation and positive for another, and in both larger in size than ε₂. The loss matters least at 0.47 eV, where ε is −33 + 14i across c and 21 + 8.5i along c. Its upper end is set by the positive ε₁, and just beyond it ε is 17 + 17i along c.", "The remaining notes are on the crystal's structure and ground state.", "By the formula's charges, there are holes on its Ag or its anions, which r²SCAN+rVV10 may spread too far. So the real crystal may have moments or a gap, as most other salts with such holes do in our calculations."]}, "run_times": {"this_property": ["r²SCAN+rVV10 single point with independent-particle optics (12 atoms, 144 k-points, 166 bands, k·p interpolation between the k-points): 3.5 min on 4 vCPUs (Intel Xeon)."]}}